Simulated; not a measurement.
{"series": "Loss of X from Ti(NEtMe)X3 as a radical, in the gas", "what_changes": "the ligand X", "about": "These values are gathered from the members' own records, and the series may have further members that aren't given here. A pair of members is compared in the methods that have both. The methods disagree on it if two put it in opposite orders, each by more than any stated margin, and it's otherwise too close to tell if one is within that margin. Signs are counted likewise. A percentage is null where the mean size is within the margin. Agreement between methods doesn't show that they're right.", "quantities": [{"quantity": "the reaction's enthalpy at 298 K, in kJ/mol", "methods_and_checks": ["Single points, in Gaussian bases, on PBE0-D3(BJ) structures, with shared vibrational and spin–orbit terms. CCSD(T) is in a triple-zeta basis, with MP2's correction to quadruple zeta. A member may never have been made. The check that follows covers only the members that are marked as within it. On 30 measured transition metals' bond enthalpies (nearly all to F, Cl or methyl, and none of them to Zr or Hf), ωB97M-V is off by a mean of 18 kJ/mol (4.8%), and passes the marks that were set beforehand."], "members": [{"member": "TiCl3(NEtMe) (X = Cl)", "note": "It's within the check.", "ωB97M-V": 386.7, "PBE0-D3(BJ)": 399.2, "r²SCAN-D4": 429.3, "ωB97M(2)": 411.3, "CCSD(T)": 409.1}, {"member": "Ti(NEtMe)(OMe)3 (X = OMe, methoxo)", "note": "ωB97M-V's reaction energy is 30 kJ/mol below CCSD(T)'s 422 (both electronic), so the main value is unsure.", "ωB97M-V": 378.5, "PBE0-D3(BJ)": 378.0, "r²SCAN-D4": 396.4, "ωB97M(2)": 400.0, "CCSD(T)": 408.1}], "agreement": {"margin": 4.0, "all methods": {"on_each_member's_sign": {"agree": 2, "disagree": 0}, "on_each_pair's_order": {"agree": 0, "disagree": 0, "too_close_to_tell": 1}}, "PBE0-D3(BJ) against ωB97M-V": {"on_each_member's_sign": {"agree": 2, "disagree": 0}, "on_each_pair's_order": {"agree": 1, "disagree": 0}, "mean_difference": 6.0, "mean_absolute_difference_as_percent_of_the_mean_size": 1.7, "mean_absolute_difference_in_changes_between_members_as_percent_of_their_mean_size": 158.5}, "r²SCAN-D4 against ωB97M-V": {"on_each_member's_sign": {"agree": 2, "disagree": 0}, "on_each_pair's_order": {"agree": 1, "disagree": 0}, "mean_difference": 30.2, "mean_absolute_difference_as_percent_of_the_mean_size": 7.9, "mean_absolute_difference_in_changes_between_members_as_percent_of_their_mean_size": 301.2}, "ωB97M(2) against ωB97M-V": {"on_each_member's_sign": {"agree": 2, "disagree": 0}, "on_each_pair's_order": {"agree": 1, "disagree": 0}, "mean_difference": 23.1, "mean_absolute_difference_as_percent_of_the_mean_size": 6.0, "mean_absolute_difference_in_changes_between_members_as_percent_of_their_mean_size": 37.8}, "CCSD(T) against ωB97M-V": {"on_each_member's_sign": {"agree": 2, "disagree": 0}, "on_each_pair's_order": {"agree": 0, "disagree": 0, "too_close_to_tell": 1}, "mean_difference": 26.0, "mean_absolute_difference_as_percent_of_the_mean_size": 6.8, "mean_absolute_difference_in_changes_between_members_as_percent_of_their_mean_size": 87.8}}}, {"quantity": "the length of the bond that breaks, in Å", "methods_and_checks": ["Relaxed in PBE0-D3(BJ), in the DFT code. On 33 measured gas-phase bond lengths, PBE0-D3(BJ) is off by a mean of 0.009 Å (0.5%), and passes the marks that were set beforehand."], "members": [{"member": "TiCl3(NEtMe) (X = Cl)", "PBE0-D3(BJ)": 2.208}, {"member": "Ti(NEtMe)(OMe)3 (X = OMe, methoxo)", "PBE0-D3(BJ)": 1.802}]}]}